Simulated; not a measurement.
{"conductor": "MoSi2 (C11b)", "boundary": "(112)[1-10] symmetric tilt boundary", "disorientation_deg": 60, "guest": "Sn in place of Mo", "series": ["The resistance that guests add to the (112)[1-10] symmetric tilt boundary of MoSi2 (C11b)", "The resistance that Sn adds to conductors' grain boundaries"], "method": "Landauer transmission at zero bias between two semi-infinite perfect crystals, from plane-wave PAW DFT in our DFT code, in r²SCAN, PBEsol and LAK (the meta-GGA of Lebeda, Aschebrock and Kümmel), all on one structure. The junction's potential comes from a slab of 107 atoms, with about 25 Å or more of each crystal, k-points that span 38 Å or more, a Gaussian smearing of 0.1 eV and no search for lower electronic states. The program then solved that slab again with Fermi–Dirac occupations at 300 K, on k-points that it chose for an error of 1% in the resistance (784 inequivalent ones in r²SCAN, where the table of runs counts the first run's). Each crystal's potential comes from a bulk run of its own. The plane waves fade out smoothly around 450 eV in r²SCAN, 300 eV in PBEsol and 570 eV in LAK. The conductance per area, G, is averaged over the electrons' energies at 300 K, with the atoms at rest, and is summed over 2,424 inequivalent k-points in r²SCAN, which the program refined. With G₁ and G₂ the perfect crystals' ballistic conductances, the specific resistance is 1/G − (1/G₁ + 1/G₂)/2, a formula that takes the arriving electrons' directions to be randomised. 1 fΩ m² is 10⁻¹⁵ Ω m². Those sizes and methods are of the cell with 4.89 guests per nm². The clean boundary has the same cutoffs, in its own repeat.", "structure_found_by": "The clean boundary is flat, ordered and at 0 K. 1,605 trials on interatomic potentials, ranked by the learned potential PET-MAD, proposed its forms, at the crystal's own composition. r²SCAN relaxed the best in a periodic bicrystal, whose boundaries are about 14 Å apart, and this is the lowest that ended soundly, or the simplest that ties with it. It was then set between two perfect crystals at r²SCAN's lattice, which were held at the offset of that bicrystal's grains, and r²SCAN relaxed the 21 Å between them again, in a slab with about 7 Å or more of each. At 1.22 guests per nm², a learned potential proposed the guest's sites, r²SCAN relaxed 2 of them, and the lowest sound one was taken. Each denser cell starts from that site in a smaller repeat, with no new search, so it needn't be the lowest form at its coverage, and whether it would form wasn't calculated. Every cell was relaxed as a bicrystal with guests at one of its two boundaries, whose grains could part and slide, and then between perfect crystals as the clean one was. The guests are an ordered array, and not a random one. The dilute guest had no moment over 0.1 μB, so no cell has spin.", "tests": "On 15 ordered grain boundaries in 11 conductors, 25 Å of each crystal in the slab changed the resistance by at most 0.5%. Relaxing a region about 10 Å thicker around each of those boundaries changed its resistance by at most 2%. As a second code, SIESTA with TBtrans repeated 200 of our smaller ordered boundaries in PBEsol, on the same structures and by the same formula. Of those, 95 had a guest, and 183 were drawn at random. It gave no result on 2 more. Our DFT code's whole resistance differed from SIESTA's by a median 1.3%, and by at most 20%. In seven null tests, in which the guest was the host's own atom in a shaken supercell, the resistance came within 1.5% of the clean boundary's, and our margin for a real change is twice that. Without the refined run, what the guests add in the main method moved by a median 0.2% of the clean boundary's resistance, and by at most 3%, in 51 cells of 19 cases. A null test at copper's coherent twin was then 3.6% off, so without that run the margin is 7% at a boundary that reflects under a tenth. None of those 51 cells was of this crystal.", "lab_check": "We found no usable measurement of what a known amount of an impurity adds to a boundary's resistance. On elemental metals' clean boundaries this method missed its lab check, as in earlier studies, since real polycrystals resisted up to several times as much.", "the_dilute_site": {"about": "In r²SCAN, PBEsol and RPBE, on r²SCAN's structures, scaled to each method's lattice, at a fixed length and at 0 K. A negative energy favours the boundary over the guest's lowest such site in the bulk. That form was also relaxed in a larger cell, of 432 sites, and these energies count from there. In 20 tests, twice the area moved such an energy by about 0.04 eV on average (3 to 6% of the mean size), and by 0.2 eV at most. The lab check above isn't of these energies.", "sort": "in place of Mo", "distance_from_the_boundary's_plane_A": 0.0, "segregation_energy_eV": {"r²SCAN": -2.23, "PBEsol": -2.14, "RPBE": -2.13}}, "by_coverage": [{"guests_per_nm2": 1.22, "guests'_spacing_along_their_rows_and_between_those_A": [9.1, 9.1], "doubts": ["Some of these results are doubtful; see the notes after them."], "results": {"r²SCAN": {"specific_resistance_fOhm_m2": 9.64, "conductance_per_fOhm_m2": 0.05765, "perfect_crystal's_ballistic_conductance_per_fOhm_m2": 0.13, "percent_of_channels_reflected": 55.6, "program's_estimate_of_the_k_sum's_error_in_the_conductance_percent": 1.0}, "PBEsol": {"specific_resistance_fOhm_m2": 8.97, "conductance_per_fOhm_m2": 0.06292, "perfect_crystal's_ballistic_conductance_per_fOhm_m2": 0.144, "percent_of_channels_reflected": 56.4, "program's_estimate_of_the_k_sum's_error_in_the_conductance_percent": 1.0}, "LAK": {"specific_resistance_fOhm_m2": 10.7, "conductance_per_fOhm_m2": 0.05173, "perfect_crystal's_ballistic_conductance_per_fOhm_m2": 0.116, "percent_of_channels_reflected": 55.5, "program's_estimate_of_the_k_sum's_error_in_the_conductance_percent": 0.9}}, "clean_boundary's_specific_resistance_fOhm_m2": {"r²SCAN": 14.8, "PBEsol": 13.7, "LAK": 16.4}, "added_resistance_fOhm_m2": {"r²SCAN": -5.2, "PBEsol": -4.7, "LAK": -5.6}, "added_as_percent_of_the_clean": {"r²SCAN": -35, "PBEsol": -35, "LAK": -34}, "agreement": "All 3 methods with a value have it lower the resistance, by 34% to 35%.", "in_r²SCAN": {"guest's_neighbours_within_1.25_times_its_shortest_bonds_A": {"Si": [2.69, 2.69, 2.87, 2.87, 2.87, 2.87, 2.88, 2.88, 2.94, 2.94]}, "widening_over_the_clean_boundary_A": 0.13, "grains'_slide_from_the_start_A": 0.0, "largest_change_in_a_distance_under_3.5_A_from_the_start_A": 0.04, "guest's_Bader_charge_e": "left out, as the program doubted its basins"}, "notes_on_the_results": {"doubts": ["In r²SCAN and PBEsol and LAK this cell or the clean one lacks the second, refined self-consistent run, so their difference is less sure.", "That matters more in this crystal. ", "In the transmission's longer slab r²SCAN leaves a force of 0.11 eV/Å on a relaxed atom.", "In r²SCAN, PBEsol and LAK: a crystal has few channels. "]}}, {"guests_per_nm2": 2.44, "guests'_spacing_along_their_rows_and_between_those_A": [6.4, 6.4], "doubts": ["Some of these results are doubtful; see the notes after them."], "results": {"r²SCAN": {"specific_resistance_fOhm_m2": 10.4, "conductance_per_fOhm_m2": 0.05538, "perfect_crystal's_ballistic_conductance_per_fOhm_m2": 0.13, "percent_of_channels_reflected": 57.4, "program's_estimate_of_the_k_sum's_error_in_the_conductance_percent": 1.0}, "PBEsol": {"specific_resistance_fOhm_m2": 10.4, "conductance_per_fOhm_m2": 0.05778, "perfect_crystal's_ballistic_conductance_per_fOhm_m2": 0.144, "percent_of_channels_reflected": 60.0, "program's_estimate_of_the_k_sum's_error_in_the_conductance_percent": 1.0}, "LAK": {"specific_resistance_fOhm_m2": 11.9, "conductance_per_fOhm_m2": 0.0487, "perfect_crystal's_ballistic_conductance_per_fOhm_m2": 0.116, "percent_of_channels_reflected": 58.1, "program's_estimate_of_the_k_sum's_error_in_the_conductance_percent": 1.0}}, "clean_boundary's_specific_resistance_fOhm_m2": {"r²SCAN": 14.8, "PBEsol": 13.7, "LAK": 16.4}, "added_resistance_fOhm_m2": {"r²SCAN": -4.5, "PBEsol": -3.3, "LAK": -4.4}, "added_as_percent_of_the_clean": {"r²SCAN": -30, "PBEsol": -24, "LAK": -27}, "agreement": "All 3 methods with a value have it lower the resistance, by 24% to 30%.", "in_r²SCAN": {"guest's_neighbours_within_1.25_times_its_shortest_bonds_A": {"Si": [2.73, 2.73, 2.89, 2.89, 2.89, 2.89, 2.9, 2.9, 2.99, 3.0]}, "widening_over_the_clean_boundary_A": 0.3, "grains'_slide_from_the_start_A": 0.0, "largest_change_in_a_distance_under_3.5_A_from_the_start_A": 0.19, "guest's_Bader_charge_e": 0.46}, "notes_on_the_results": {"doubts": ["In r²SCAN and PBEsol and LAK this cell or the clean one lacks the second, refined self-consistent run, so their difference is less sure.", "That matters more in this crystal. ", "In the transmission's longer slab r²SCAN leaves a force of 0.11 eV/Å on a relaxed atom.", "In r²SCAN, PBEsol and LAK: a crystal has few channels. "]}}, {"guests_per_nm2": 4.89, "guests'_spacing_along_their_rows_and_between_those_A": [4.5, 4.5], "doubts": ["Some of these results are doubtful; see the notes after them."], "results": {"r²SCAN": {"specific_resistance_fOhm_m2": 24.3, "conductance_per_fOhm_m2": 0.0313, "perfect_crystal's_ballistic_conductance_per_fOhm_m2": 0.13, "percent_of_channels_reflected": 75.9, "program's_estimate_of_the_k_sum's_error_in_the_conductance_percent": 0.7}, "PBEsol": {"specific_resistance_fOhm_m2": 20.5, "conductance_per_fOhm_m2": 0.03651, "perfect_crystal's_ballistic_conductance_per_fOhm_m2": 0.144, "percent_of_channels_reflected": 74.7, "program's_estimate_of_the_k_sum's_error_in_the_conductance_percent": 0.8}, "LAK": {"specific_resistance_fOhm_m2": 27.5, "conductance_per_fOhm_m2": 0.02767, "perfect_crystal's_ballistic_conductance_per_fOhm_m2": 0.116, "percent_of_channels_reflected": 76.2, "program's_estimate_of_the_k_sum's_error_in_the_conductance_percent": 0.8}}, "clean_boundary's_specific_resistance_fOhm_m2": {"r²SCAN": 14.8, "PBEsol": 13.6, "LAK": 16.3}, "added_resistance_fOhm_m2": {"r²SCAN": 9.5, "PBEsol": 6.9, "LAK": 11.2}, "added_as_percent_of_the_clean": {"r²SCAN": 64, "PBEsol": 50, "LAK": 69}, "agreement": "All 3 methods with a value have it raise the resistance, by 50% to 69%.", "in_r²SCAN": {"guest's_neighbours_within_1.25_times_its_shortest_bonds_A": {"Si": [2.83, 2.83, 2.94, 2.94, 2.94, 2.94, 3.2, 3.21, 3.21, 3.21]}, "widening_over_the_clean_boundary_A": 0.85, "grains'_slide_from_the_start_A": 0.01, "largest_change_in_a_distance_under_3.5_A_from_the_start_A": 0.64, "guest's_Bader_charge_e": 0.5}, "notes_on_the_results": {"doubts": ["From its start at the searched site the grains slid by 0.0 Å, and neighbours' distances changed by up to 0.6 Å. So the boundary has changed its form, and the added resistance includes that.", "In the transmission's longer slab r²SCAN leaves a force of 0.11 eV/Å on a relaxed atom.", "In r²SCAN, PBEsol and LAK: a crystal has few channels. "]}}], "the_boundary": {"about": "In r²SCAN, for the clean boundary in the periodic bicrystal. A bond joins unlike atoms within 3.28 Å. An atom is disturbed if its neighbours lie, as a root mean square, over a tenth of the shortest bond from their places in either grain.", "lattice_constants_A": [3.202, 3.202, 7.818], "energy_J_m2": 1.623, "excess_volume_A3_per_A2": 0.39, "repeat's_area_A2": 20.5, "the_boundary's_plane_is": "a mirror", "disturbed_atoms_per_nm2": 34.2, "net_bonds_missing_per_nm2": 9.8, "shortest_distances_A": {"bicrystal": {"Mo–Mo": 3.16, "Mo–Si": 2.44, "Si–Si": 2.26}, "bulk": {"Mo–Mo": 3.2, "Mo–Si": 2.6, "Si–Si": 2.58}}}, "structure_at_4.89_guests_per_nm2": {"guest's_place_among_the_atoms_between_counted_from_0": 15, "repeat_in_the_plane_A": [[4.528, 0.0, 0.0], [0.0, 4.5174, 0.0]], "lower_crystal": {"fills_the_heights_below_A": 3.786, "vectors_A": [[0.0, 4.5174, 0.0], [-4.528, 0.0, 0.0], [2.264, 1.1347, 1.9591]], "atoms_A": [["Mo", 3.395, 3.958, 6.068], ["Si", 3.395, 1.689, 7.382], ["Si", 3.395, -0.539, 8.672]]}, "atoms_between_A": [["Mo", 1.131, 2.819, 4.109], ["Si", 3.395, 1.703, 4.748], ["Si", 1.131, 0.549, 5.424], ["Mo", 3.395, 3.951, 6.068], ["Si", 1.131, 2.838, 6.718], ["Si", 3.395, 1.679, 7.377], ["Mo", 1.131, 0.563, 8.02], ["Si", 3.394, 3.968, 8.681], ["Si", 1.13, 2.818, 9.36], ["Mo", 3.394, 1.697, 9.982], ["Si", 1.13, 0.561, 10.627], ["Si", 3.394, 3.942, 11.325], ["Mo", 1.13, 2.821, 11.912], ["Si", 3.396, 1.674, 12.533], ["Si", 1.137, 0.571, 13.285], ["Sn", 3.405, 3.682, 14.527], ["Si", 1.138, 0.569, 15.767], ["Si", 3.393, 1.672, 16.52], ["Mo", 1.127, 2.819, 17.141], ["Si", 3.391, 3.94, 17.727], ["Si", 1.127, 0.559, 18.425], ["Mo", 3.391, 1.694, 19.07], ["Si", 1.126, 2.816, 19.693], ["Si", 3.39, 3.966, 20.372], ["Mo", 1.126, 0.561, 21.033], ["Si", 3.39, 1.676, 21.675], ["Si", 1.126, 2.835, 22.335], ["Mo", 3.39, 3.948, 22.985], ["Si", 1.126, 0.547, 23.628], ["Si", 3.39, 1.7, 24.305], ["Mo", 1.126, 2.816, 24.944]], "upper_crystal": {"fills_the_heights_above_A": 25.266, "vectors_A": [[0.0, -4.5174, 0.0], [4.528, 0.0, 0.0], [-2.264, -1.1347, 1.9591]], "atoms_A": [["Mo", 3.39, -2.811, 19.066], ["Si", 3.39, -0.543, 20.38], ["Si", 3.39, 1.686, 21.671]]}}, "run_times": ["r²SCAN relaxation between two leads, in our DFT code (53 atoms): 12 s on one H200.", "r²SCAN relaxation of a bicrystal and its third vector, in our DFT code, 2 runs (84 to 168 atoms): 97 to 266 s each on 32 vCPUs (AMD EPYC 9755, Intel Xeon).", "r²SCAN relaxation of a bicrystal and its third vector, in our DFT code, 2 runs (84 to 168 atoms): 9 to 12 s each on one H200.", "r²SCAN relaxation between two leads, in our DFT code, 3 runs (53 to 212 atoms): 43 to 275 s each on 32 vCPUs (AMD EPYC, AMD EPYC 9755).", "r²SCAN transmission in our DFT code, 2 runs (107 to 428 atoms): 949 to 978 s each on one H100.", "PBEsol transmission in our DFT code, 3 runs (107 to 428 atoms): 87 to 643 s each on one H100.", "LAK transmission in our DFT code, 2 runs (107 to 428 atoms): 1,625 to 2,749 s each on one H100.", "r²SCAN transmission in our DFT code, 2 runs (107 to 214 atoms): 742 to 5,048 s each on 32 vCPUs (AMD EPYC, Intel Xeon).", "PBEsol transmission in our DFT code, 2 runs (107 to 214 atoms): 229 to 2,416 s each on 32 vCPUs (AMD EPYC).", "LAK transmission in our DFT code, 2 runs (107 to 214 atoms): 1,507 to 8,718 s each on 32 vCPUs (Intel Xeon).", "r²SCAN relaxation of a bicrystal and its third vector, in our DFT code, 2 runs (42 atoms): 14 to 83 s each on 16 vCPUs (AMD EPYC).", "r²SCAN transmission in our DFT code (107 atoms): 157 s on one H200.", "LAK transmission in our DFT code (107 atoms): 167 s on one H200."]}